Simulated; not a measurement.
{"formula": "C12H20N12Na2NiO18", "space_group": "P-1", "property": "band gap", "method": {"name": "HSE06, without phonons or spin–orbit coupling, but for the values that name the coupling", "program": "dft", "known_error": "In our tests on eight compounds of Cr, Fe, Co or Ni without moments, HSE06's gap was always wider than the measured one, by 0.5 to 2.3 eV, about as much as it lay above plain r²SCAN's."}, "notes": ["If this gap lies between the filled and the empty d levels of Ni, HSE06 may overstate it, since in pyrite it sets such levels over 1 eV farther apart than GW does (Zhang and Jiang, 2021, Front. Chem. 9, 747972).", "Coordinates of k are in the reciprocal axes of the conventional cell."], "values": {"band_gap_eV": 4.82, "gap_type": "direct", "valence_top_at": "zone-boundary point k = (0, 0.5, 0)", "conduction_bottom_at": "zone-boundary point k = (0, 0.5, 0)", "least_direct_gap_eV": 4.82, "band_gap_with_spin_orbit_eV": 4.79}, "structure": {"cell": {"a": 6.524, "b": 10.262, "c": 10.309, "alpha": 61.71, "beta": 82.42, "gamma": 72.71}, "sites": [["Na", "2i", 0.2372, 0.4718, 0.5978], ["Ni", "1a", 0, 0, 0], ["C", "2i", 0.0512, 0.6715, 0.8033], ["C", "2i", 0.1061, 0.0825, 0.1978], ["C", "2i", 0.1017, 0.7121, 0.0087], ["C", "2i", 0.3221, 0.9352, 0.6095], ["C", "2i", 0.4722, 0.2684, 0.1882], ["C", "2i", 0.4846, 0.6935, 0.6043], ["O", "2i", 0.0025, 0.3264, 0.6055], ["O", "2i", 0.0847, 0.5886, 0.7438], ["O", "2i", 0.1838, 0.6596, 0.1312], ["O", "2i", 0.2173, 0.9482, 0.2624], ["O", "2i", 0.2073, 0.0695, 0.5438], ["O", "2i", 0.2716, 0.0042, 0.9207], ["O", "2i", 0.3961, 0.3272, 0.0616], ["O", "2i", 0.4211, 0.2515, 0.8221], ["O", "2i", 0.4858, 0.3891, 0.4556], ["N", "2i", 0.0147, 0.1396, 0.0642], ["N", "2i", 0.0665, 0.1782, 0.2622], ["N", "2i", 0.1296, 0.6209, 0.9406], ["N", "2i", 0.361, 0.8415, 0.5426], ["N", "2i", 0.4066, 0.878, 0.7443], ["N", "2i", 0.4309, 0.3569, 0.2607], ["H", "2i", 0.0663, 0.7003, 0.2992], ["H", "2i", 0.0643, 0.2303, 0.6003], ["H", "2i", 0.1244, 0.135, 0.3682], ["H", "2i", 0.2276, 0.5091, 0.9903], ["H", "2i", 0.314, 0.1007, 0.8869], ["H", "2i", 0.3, 0.8841, 0.4379], ["H", "2i", 0.3223, 0.9629, 0.8461], ["H", "2i", 0.3378, 0.4698, 0.2103], ["H", "2i", 0.435, 0.2695, 0.905], ["H", "2i", 0.4343, 0.8007, 0.1937]], "relaxed_in": "r²SCAN+rVV10", "starting_structure": "a measured one from the Crystallography Open Database"}, "ground_state": {"method": "r²SCAN+rVV10", "program": "dft", "energy_above_hull_meV_per_atom": 21, "band_gap_eV": 1.96, "magnetic_order": "none"}, "notes_on_the_results": {"notes": ["The valence bands are as high at the zone-boundary point k = (0.5, 0, 0), to within 0.01 eV.", "The conduction bands are as low at Γ, to within 0.01 eV.", "The gap with spin–orbit coupling is HSE06's, less the 0.03 eV that the coupling takes from the gap in r²SCAN on this structure.", "The remaining notes are on the crystal's structure and ground state.", "Its volume ends 7% smaller than in the measured structure from which it began. The calculation leaves out thermal and zero-point expansion."]}, "run_times": {"this_property": ["HSE06 single point with band energies (65 atoms, 24 k-points, bands at 4 k-points): 83 s on 32 vCPUs (AMD EPYC).", "r²SCAN single point, 2 runs (65 atoms): 11 s (24 k-points) and 26 s (80 k-points) on 16 vCPUs (AMD EPYC).", "r²SCAN single point with band energies, 2 runs (65 atoms, 24 k-points): 20 s (bands at 22 k-points) and 25 s (bands at 53 k-points) on 16 vCPUs (AMD EPYC).", "r²SCAN+SOC single point with band energies (65 atoms, 24 k-points, with a search for the band edges over many further k-points): 31 s on 16 vCPUs (AMD EPYC).", "Together these used 74 vCPU-minutes.", "Of these, the runs added for a study of the band edges with spin–orbit coupling (methods run: r²SCAN, r²SCAN+SOC) used 30 vCPU-minutes.", "A calculation may also rest on runs that weren't added for it."]}}